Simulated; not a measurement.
{"formula": "KCrO3(IO3)", "space_group": "P2_1/c", "property": "orbital make-up of the electronic states", "method": {"name": "r²SCAN+rVV10, with Löwdin's projections of the states", "program": "our DFT code", "known_error": "In our tests on 61 crystals, our DFT code and VASP agreed within 0.05 eV on a centre and 1 point on a share nine times in ten, but another choice of orbitals often changes a share by 10 to 60% of itself, and typically moves a centre by 0.1 eV, or by 0.3 for an early metal's d and 0.7 for a metal's p."}, "notes": ["Our DFT code projects the states on free atoms' orbitals, made orthogonal by Löwdin's method, and our own script averages over energy, so counts and shares are approximate.", "A shell's centre is the mean energy of the middle 80% of its filled states, over all its element's atoms, and its marks are the means around their 10% and 90% points. Its count includes its share of the bonds, so a formally empty shell has one too.", "What a shell has below the lowest energy that is counted, as in the 2s bands of N, O and F, is left out, so its count can be short.", "Energies are from the valence-band top, and states are counted down to −12 eV, or −17 for K 3p. A shell may have gaps between its marks, so its centre is a mean and needn't be a level. Weight in a distant band can pull a mark far out, and the centre too.", "The shares of the highest filled and the lowest empty state are means over any states that are degenerate with them. Those within 0.3 eV can differ, since a flatter band nearby can outweigh that state.", "The rest of the states lies in shells that aren't named, such as most elements' outer s, or in no orbital, as between the atoms. Most metals' empty p shells aren't projected on, so their neighbours' counts and shares take in part of that weight.", "These states are calculated without spin–orbit coupling, which would split I 5p.", "The remaining notes are on the crystal's structure and ground state.", "In a chromate or an alkali metal's vanadate, the gap in r²SCAN+rVV10 can be too wide, as four were by 15 to 23% in our tests."], "values": {"filled_shells": {"K 3p": {"electrons_per_atom": 6.0, "centre_eV": -10.27, "lower_mark_eV": -10.4, "upper_mark_eV": -10.2}, "Cr 3d": {"electrons_per_atom": 3.9, "centre_eV": -3.36, "lower_mark_eV": -4.4, "upper_mark_eV": -2.3}, "I 5p": {"electrons_per_atom": 2.2, "centre_eV": -4.93, "lower_mark_eV": -7.3, "upper_mark_eV": -1.8}, "O 2p": {"electrons_per_atom": 4.8, "centre_eV": -1.98, "lower_mark_eV": -4.8, "upper_mark_eV": -0.3}}, "shares_within_0.3_eV_of_the_valence_band_top_percent": {"O 2p": 95, "I 5p": 1, "Cr 3d": 1, "the rest": 3}, "shares_within_0.3_eV_of_the_conduction_band_bottom_percent": {"Cr 3d": 50, "O 2p": 38, "I 5p": 6, "the rest": 6}, "shares_of_the_highest_filled_state_percent": {"O 2p": 97, "I 5p": 1, "the rest": 2}, "shares_of_the_lowest_empty_state_percent": {"Cr 3d": 47, "O 2p": 34, "I 5p": 10, "the rest": 8}}, "structure": {"cell": {"a": 8.964, "b": 4.61, "c": 13.905, "beta": 106.79}, "sites": [["K", "4e", 0.0918, 0.092, 0.1667], ["Cr", "4e", 0.2215, 0.527, 0.9747], ["I", "4e", 0.4296, 0.6499, 0.3375], ["O", "4e", 0.1216, 0.0948, 0.3675], ["O", "4e", 0.1161, 0.756, 0.5163], ["O", "4e", 0.2354, 0.5863, 0.2625], ["O", "4e", 0.2871, 0.2319, 0.554], ["O", "4e", 0.3841, 0.7262, 0.9585], ["O", "4e", 0.4511, 0.0152, 0.2927]], "relaxed_in": "r²SCAN+rVV10", "starting_structure": "a calculated one from the Materials Project"}, "ground_state": {"method": "r²SCAN+rVV10", "program": "our DFT code", "energy_above_hull_meV_per_atom": 4, "magnetic_order": "none"}, "notes_on_the_results": {"notes": ["The highest energy at which K 3p holds most of the states is −10.08 eV, with no empty range between that and the next filled states."]}, "run_times": {"this_property": ["Our DFT code, r²SCAN+rVV10 single point with density of states (36 atoms, 54 k-points, 420-point k-mesh for the density of states): 2.0 min on 16 vCPUs (AMD EPYC)."]}}